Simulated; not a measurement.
{"formula": "GeSe", "space_group": "Pnma", "property": "relaxed structure and ground state", "method": {"name": "AM05", "program": "VASP 6.6.1", "in_general": "The crystal is relaxed with density functional theory in VASP, a plane-wave PAW code, using AM05, a GGA functional, with spin. DFT starts from a learned potential's guess (PET-MAD or PET-OMat) where that lies near the starting structure, and from the starting structure too where the guess goes far. A few collinear magnetic orders are tried wherever a moment survives, and the relaxation keeps the starting symmetry unless such an order lowers it. All this is at 0 K, for perfectly ordered crystals, without zero-point energy, spin–orbit coupling, a Hubbard U or long-range dispersion forces. VASP gives the energies, forces and stresses, and our own optimiser moves the atoms and the cell, with the stress corrected for the finite cutoff."}, "structure": {"cell": {"a": 10.737, "b": 3.836, "c": 4.357}, "sites": [["Ge", "4c", 0.1191, 0.25, 0.1111], ["Se", "4c", 0.3542, 0.25, 1.0007]], "relaxed_in": "AM05", "starting_structure": "a measured one from the Crystallography Open Database", "before_relaxation": {"space_group": "Pnma", "cell": {"a": 10.79, "b": 3.82, "c": 4.38}, "sites": [["Ge", "4c", 0.121, 0.25, 0.106], ["Se", "4c", 0.352, 0.25, 0.997]]}}, "values": {"volume_Å3_per_atom": 22.43, "density_g_per_cm3": 5.61, "formation_energy_eV_per_atom": -0.211, "band_gap_eV": 0.56, "least_direct_gap_eV": 0.78, "magnetic_order": "none"}, "measured": ["Measured at an unlisted temperature: a = 10.790 Å, b = 3.820 Å and c = 4.380 Å (Okazaki, Journal of the Physical Society of Japan 13, 1151, 1958; COD 1528768). The relaxed volume is 0.6% smaller. In the measured cell, the relaxed fractional coordinates put every atom within 0.03 Å of its measured place."], "notes_on_the_results": {"notes": ["Relaxed GeSe: space group Pnma, 8 atoms in the primitive cell, 22.43 Å³ per atom, 5.61 g/cm³", "Neighbours: Ge has 6 Se (3 at 2.57 to 2.58 and 3 at 3.29 to 3.31 Å) [GeSe₃ trigonal pyramid; 1 more Se at 3.90 Å]. Se has 6 Ge (3 at 2.57 to 2.58 and 3 at 3.29 to 3.31 Å). The shortest Ge–Ge distance is 3.34 Å.", "The strongest bonds, judged by their lengths, form layers, and the shortest contact between those is Ge–Se at 3.31 Å.", "Formation energy: −0.211 eV per atom, from Ge (space group Fd-3m) and trigonal Se (space group P3_121).", "Magnetism: no moments survive from a start with parallel spins.", "Band gap (AM05): 0.56 eV, indirect, from a point near k = (0, 0, 0.33) to Γ. The least direct gap is 0.78 eV, at a point near k = (0, 0, 0.05). Here k is in the reciprocal axes of the conventional cell."]}, "run_times": {"this_calculation": ["VASP, AM05 single point (8 atoms, 24 k-points, spin-polarised, light settings): 20 s on 16 vCPUs (Intel Xeon).", "The learned potential PET-OMat, finite-difference Hessian to precondition DFT's relaxation, 2 runs (8 atoms): 10 to 16 s each on 4 vCPUs (Intel Xeon).", "VASP, AM05 relaxation, 2 runs (8 atoms): 2.0 min (120 k-points, 4 steps) and 3.4 min (60 k-points, 8 steps) on 16 vCPUs (AMD EPYC).", "VASP, AM05 single point with band energies (8 atoms, 120 k-points, bands at 237 k-points): 1.7 min on 16 vCPUs (Intel Xeon).", "Together these used 2.0 vCPU-hours."]}}